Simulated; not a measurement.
{"formula": "Ca2PdSi3", "space_group": "Fmmm", "property": "orbital make-up of the electronic states", "method": {"name": "r²SCAN, with Löwdin's projections of the states", "program": "our DFT code", "known_error": "In our tests on 61 crystals, our DFT code and VASP agreed within 0.05 eV on a centre and 1 point on a share nine times in ten, but another choice of orbitals often changes a share by 10 to 60% of itself, and typically moves a centre by 0.1 eV, or by 0.3 for an early metal's d and 0.7 for a metal's p."}, "notes": ["Our DFT code projects the states on free atoms' orbitals, made orthogonal by Löwdin's method, and our own script averages over energy, so counts and shares are approximate.", "A shell's centre is the mean energy of the middle 80% of its filled states, over all its element's atoms, and its marks are the means around their 10% and 90% points. Its count includes its share of the bonds, so a formally empty shell has one too.", "Energies are from the Fermi level, and states are counted down to −12 eV, or −17 for Si 3p. A shell may have gaps between its marks, so its centre is a mean and needn't be a level. Weight in a distant band can pull a mark far out, and the centre too.", "Densities of states are of both spins, and are converged to about 5%, except beside narrow peaks and in dips. Those at the Fermi level are averaged over about 0.1 eV, so beside a steep edge they take in its tail.", "The rest of the states lies in shells that aren't named, such as most elements' outer s, or in no orbital, as between the atoms. Most metals' empty p shells aren't projected on, so their neighbours' counts and shares take in part of that weight.", "The empty d shell of Ca is projected on for the shares, and not for the counts.", "The d shell of Ca is wide enough to take in part of the neighbours' states, so its weight at the Fermi level can be too high."], "structure": {"cell": {"a": 8.188, "b": 8.584, "c": 14.185}, "sites": [["Ca", "8f", 0.25, 0.25, 0.25], ["Ca", "8h", 0, 0.2461, 0], ["Pd", "8i", 0, 0, 0.1672], ["Si", "8i", 0, 0, 0.3345], ["Si", "16n", 0.2484, 0, 0.4171]], "relaxed_in": "r²SCAN", "starting_structure": "a calculated one from the Open Quantum Materials Database"}, "values": {"filled_shells": {"Pd 4d": {"electrons_per_atom": 9.4, "centre_eV": -3.38, "lower_mark_eV": -4.7, "upper_mark_eV": -1.8}, "Si 3p": {"electrons_per_atom": 3.3, "centre_eV": -2.84, "lower_mark_eV": -6.7, "upper_mark_eV": -0.5}}, "states_at_the_fermi_level_per_eV_per_atom": 0.34, "mean_states_per_eV_per_atom_in_ranges_from_the_fermi_level": {"−1.5 to 0 eV": 0.51, "−0.3 to 0 eV": 0.41, "0 to 0.3 eV": 0.32, "0 to 1.5 eV": 0.26}, "shares_at_the_fermi_level_percent": {"Si 3p": 55, "Ca 3d": 25, "Pd 4d": 9, "the rest": 11}, "states_at_the_fermi_level_per_eV_per_atom_of_its_element": {"Ca 3d": 0.25, "Pd 4d": 0.19, "Si 3p": 0.37}}, "ground_state": {"method": "r²SCAN", "program": "our DFT code", "energy_above_hull_meV_per_atom": 13, "magnetic_order": "none"}, "notes_on_the_results": {"notes": ["Within 1.5 eV of the Fermi level the density of states, per eV and atom and averaged over about 0.1 eV, is highest (0.66) at −1.40 eV. Within 1.5 eV of the Fermi level it is lowest (0.11) at +0.75 eV.", "The remaining notes are on the crystal's structure and ground state.", "The crystal lies 13 meV per atom above another structure of this formula, one built by analogy with a form of Ca₂PdGe₃, in space group P6/mmm."]}, "run_times": {"this_property": ["Our DFT code, r²SCAN single point with density of states, 2 runs (12 atoms, 7×7×7 k-mesh, 12×12×12 k-mesh for the density of states): 25 to 30 s each on 16 vCPUs (AMD EPYC).", "Of these, the runs added for the analysis of the shells (methods run: r²SCAN) used 6.7 vCPU-minutes.", "Of these, the runs added for the analysis of the Fermi level (methods run: r²SCAN) used 8.0 vCPU-minutes.", "A calculation may also rest on runs that weren't added for it."]}}